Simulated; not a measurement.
{"formula": "BaTi(BO3)2", "space_group": "R-3", "property": "point defect", "of": {"defect": "Nb on Ti's site"}, "method": {"name": "r²SCAN supercell at one k-point, searched from several starting structures in PBEsol, relaxed in VASP, given its energies by single points in our DFT code, corrected for its size, and set against HSE06's band edges", "program": "VASP 6.6.1 for the supercells' structures, with our DFT code for their energies, our DFT code for the band edges and the permittivity, and pydefect 0.10.1 for the correction", "known_error": "Twenty donors' levels were 0.15 eV from measured ones on average, but the seven deeper than 0.1 eV were 0.4 off and the worst 1.4; formation energies were 0.5 eV off for Schottky and Frenkel pairs, nearly all in halides, and a like calculation of neutral oxygen vacancies was 0.8 eV off. All those tests but the oxygen vacancies' had VASP's energies for the supercells, and not our DFT code's. The cells weren't relaxed again in our DFT code, which would usually change the energies only slightly. A capture's relaxation and emission peak are more sensitive to that."}, "notes": ["Charges from +1 to −1 were calculated, in a supercell of 80 atoms whose images lie 10.1 Å apart. There, at one mean-value k-point, away from Γ, VASP relaxed nine defect structures with PBEsol, and then, with r²SCAN, the best at each charge that the defect held. A relaxation stops, often at its first step in the second functional, once it is predicted to gain under 4 meV more in the first or 8 meV in the second, and that gain is counted. One that runs out of steps may have up to 50 meV left. The size correction (after Kumagai and Oba) uses a static permittivity of 15.0 to 17.6 by axis.", "Only the nearest neighbours are listed, so longer bonds may be left out. In such a compound of Ti, HSE06's gap may be too wide as well as too narrow, and the levels' depths err with it. The edges' error also passes into the formation energies of charged states, and of those with a shallow or localised carrier.", "The remaining notes are on the crystal's structure and ground state.", "The gap in r²SCAN is typically 20 to 30% too narrow, by our tests."], "caution": "Some of these results are doubtful; see the notes after them.", "structure": {"cell": {"a": 5.039, "c": 16.418}, "sites": [["Ba", "3a", 0, 0, 0], ["Ti", "3b", 0, 0, 0.5], ["B", "6c", 0, 0, 0.2339], ["O", "18f", 0.0239, 0.4671, 0.9035]], "relaxed_in": "r²SCAN", "starting_structure": "a measured one from the Crystallography Open Database"}, "values": {"host_band_gap_eV": 4.24, "stable_charges": [1, 0], "further_charges_may_be_stable": true, "transition_levels": [{"charges": "+1/0", "above_valence_band_eV": 3.39, "below_conduction_band_eV": 0.85, "kind": "electron localised at the defect"}], "formation_energy_with_fermi_level_at_valence_band_top_eV": {"+1": -3.23, "0": 0.16}, "formation_energy_with_fermi_level_in_mid_gap_eV": -1.11, "growth_for_these_energies": {"favours_the_defect": "most", "chemical_potentials_from_elements_at_0_K_eV": {"Nb": -0.85, "Ti": -2.4}, "in_equilibrium_with": ["solid BaB₄O₇ from the Materials Project", "solid NbB from the Materials Project", "solid BaNb₂O₆ from the Materials Project", "solid Ba₂TiNbO₆ from Alexandria"]}, "unpaired_electrons": {"+1": 0, "0": 1}, "capture_of_a_carrier": {"charge_before": 0, "captures": "hole", "zero_phonon_line_eV": 3.39, "relaxation_energy_eV": 0.86, "mean_phonon_energy_meV": 112, "huang_rhys_factor": null, "classical_barrier_to_nonradiative_capture_eV": 1.88, "emission_peak_if_radiative_eV": 2.53, "emission_width_at_300_K_eV": 0.74}}, "ground_state": {"method": "r²SCAN", "program": "our DFT code", "energy_above_hull_meV_per_atom": 0, "magnetic_order": "none"}, "notes_on_the_results": {"notes": ["The perfect crystal gains by a distortion that a defect or a carrier set off in another calculation, so it is probably unstable at 0 K, and these numbers are for the undistorted form.", "Aligned by the mean electrostatic potential, HSE06's valence-band top lies 0.79 eV below r²SCAN's, and its conduction-band bottom 0.56 eV above r²SCAN's, whose gap is 2.89 eV with the supercell's settings. Unless it is said below, a deep level stays put while those edges move, so its depth changes by that edge's shift.", "The formation energies and levels are from single points in our DFT code with r²SCAN, at the same k-point, on the structures that VASP relaxed: the perfect cell's and the defect's at charges of +1, 0 and −1, and also as the trapped electron distorts it. The elements' energies are our DFT code's too, as the chemical potentials are. The structures, the spins, the orbitals that decide which states count and the relaxation that follows a capture are VASP's. So are r²SCAN's own gap and band edges above, and the energy by which the perfect crystal traps a carrier, which therefore compares only roughly with the energies here.", "At the level (+1/0) the electron is localised on a single Nb (one with 6 O neighbours). Its energy is taken from the orbital that it fills, in the distorted cell with that orbital empty, since r²SCAN would spread it out, and moves with the conduction-band bottom from r²SCAN to HSE06. It isn't known whether the defect can turn negative, since no starting structure put a second electron into the first one's distortion.", "At a charge of +1, it has 6 O at 1.99 Å, where Ti had 6 O at 1.95 Å. At a charge of 0 the defect has the localised electron. 79% of its orbital is on one Nb. The Nb's 6 bonds to O, of 1.99 Å, lengthen by between 0.02 and 0.07 Å.", "At a charge of 0 the defect can capture a hole from the valence-band top, which frees 3.39 eV. The atoms then move, by 2.3 amu^½ Å in mass-weighted distance, and give 0.86 eV to phonons, so the emission peaks at 2.53 eV. Of that relaxation, 0.40 eV is the correction for the cell's size, mostly for the ions' polarisation beyond it. The motion and its forces are only those within the cell. By the forces that set off that motion, the phonons' mean energy is 112 meV, and so the Huang–Rhys factor is 7.6. That makes the band 0.73 eV wide at half its height in the cold, and 0.74 eV at 300 K. The two states' parabolas cross 1.9 eV up, which is the classical barrier to capture without light. Any error in HSE06's gap passes into these energies. Stiff modes rule the phonons' mean energy, and far softer ones the atoms' motion, so that Huang–Rhys factor can't be trusted. This isn't the light of a transition within Nb's own d or f shells, which wasn't calculated. The hole is taken from its band's edge, though by this method it first traps itself in this crystal, by 0.59 eV, which would lower the zero-phonon line by as much. In our tests in GaN, this method's emission peaks were 0.15 to 0.9 eV too low.", "Where Nb has a partly filled d or f shell, its levels are less sure, since r²SCAN misplaces such a shell. At a charge of −1 the extra electrons spread widely from each of the search's usual starting structures that settled in PBEsol, whose conduction band lies too low. So three distorted starting structures were relaxed again at a k-point where that band lies 0.14 eV higher. None gave a settled structure with those electrons localised in the gap. A DX centre isn't ruled out.", "By this method an electron also traps itself in the perfect crystal, by 0.65 eV, so no more than the rest of its depth binds it to the defect.", "O₂ is taken as no richer than at 1000 K and 1 bar, and all else is at 0 K. With the Fermi level less than 3.23 eV above the valence-band top its energy is below zero, so it would form until it had pushed the Fermi level back."]}, "run_times": {"this_property": ["Our DFT code, r²SCAN single point, 6 runs: from 4 s (10 atoms, 81 k-points) to 90 s (80 atoms, 1 k-point, spin-polarised) on 4 vCPUs (Intel Xeon), summing to 3.8 min.", "Our DFT code, HSE06 single point with band energies (10 atoms, 81 k-points, bands at 1 k-point): 4.9 min on 16 vCPUs (AMD EPYC).", "Our DFT code, r²SCAN single point with band energies (10 atoms, 196 k-points, bands at 4 k-points): 7 s on 4 vCPUs (AMD EPYC).", "Our DFT code, r²SCAN DFPT Γ-point phonons, permittivity and Born charges with their ground state (10 atoms, 162 k-points, further k-points of its own for the field's response): 4 s on one H100 GPU.", "pydefect, finite-size charge corrections, 16 runs: 2 to 3 s each on 4 vCPUs, summing to 37 s.", "Our DFT code, r²SCAN single point with band energies (10 atoms, 196 k-points, bands at 18 k-points): 24 s on 4 vCPUs (Intel Xeon).", "Its runs, timed or not, include those on the perfect crystal, and any on an element, but not those behind its hull of competing phases."]}}